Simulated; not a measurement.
{"formula": "Ba4Ga2O7", "space_group": "P2_1/c", "property": "point defect", "of": {"defect": "C on O's site", "site": ["O", "2a", 0, 0, 0]}, "method": {"name": "r²SCAN supercell at one k-point, searched from several starting structures in PBEsol, relaxed in VASP, given its energies by single points in our DFT code, corrected for its size, and set against HSE06's band edges", "program": "VASP 6.6.1 for the supercells' structures, with our DFT code for their energies, our DFT code for the band edges and the permittivity, and pydefect 0.10.1 for the correction", "known_error": "Twenty-four acceptors' levels were 0.26 eV from measured ones on average, and mostly too deep; formation energies were 0.5 eV off for Schottky and Frenkel pairs, nearly all in halides, and a like calculation of neutral oxygen vacancies was 0.8 eV off. All those tests but the oxygen vacancies' had VASP's energies for the supercells, and not our DFT code's. The cells weren't relaxed again in our DFT code, which would usually change the energies only slightly. A capture's relaxation and emission peak are more sensitive to that."}, "notes": ["The remaining notes are on the crystal's structure and ground state.", "The gap in r²SCAN is typically 20 to 30% too narrow, by our tests."], "caution": "Some of these results are doubtful; see the notes after them.", "structure": {"cell": {"a": 17.72, "b": 10.683, "c": 7.293, "beta": 98.77}, "sites": [["Ba", "4e", 0.0773, 0.0841, 0.6754], ["Ba", "4e", 0.0964, 0.7144, 0.5066], ["Ba", "4e", 0.2452, 0.2142, 0.9566], ["Ba", "4e", 0.2503, 0.5452, 0.7945], ["Ba", "4e", 0.4043, 0.7365, 0.5486], ["Ba", "4e", 0.4194, 0.1044, 0.6696], ["Ga", "4e", 0.0661, 0.0737, 0.2036], ["Ga", "4e", 0.2652, 0.5599, 0.299], ["Ga", "4e", 0.4106, 0.071, 0.187], ["O", "2a", 0, 0, 0], ["O", "4e", 0.0064, 0.6559, 0.1816], ["O", "4e", 0.1001, 0.5682, 0.8381], ["O", "4e", 0.1418, 0.1848, 0.1793], ["O", "4e", 0.1827, 0.5344, 0.4186], ["O", "4e", 0.2609, 0.0613, 0.6176], ["O", "4e", 0.2842, 0.7196, 0.2319], ["O", "4e", 0.3445, 0.1773, 0.2837], ["O", "4e", 0.3524, 0.0023, 0.9682], ["O", "4e", 0.4254, 0.5638, 0.8481], ["O", "4e", 0.4946, 0.1603, 0.1497]], "relaxed_in": "r²SCAN", "starting_structure": "a measured one from the Crystallography Open Database"}, "values": {"host_band_gap_eV": 5.04, "stable_charges": null, "transition_levels": [{"charges": "+4/+2", "above_valence_band_eV": 2.15, "below_conduction_band_eV": 2.89}, {"charges": "+2/+1", "above_valence_band_eV": 2.62, "below_conduction_band_eV": 2.43}, {"charges": "+1/0", "above_valence_band_eV": null, "below_conduction_band_eV": null}, {"charges": "0/-1", "above_valence_band_eV": null, "below_conduction_band_eV": null}, {"charges": "-1/-2", "above_valence_band_eV": 3.75, "below_conduction_band_eV": 1.29}], "formation_energy_with_fermi_level_at_valence_band_top_eV": {"+4": -6.49, "+3": -3.91, "+2": -2.18, "+1": null, "0": null, "-1": 6.25, "-2": 10.0}, "formation_energy_with_fermi_level_in_mid_gap_eV": 2.87, "growth_for_these_energies": {"favours_the_defect": "most", "chemical_potentials_from_elements_at_0_K_eV": {"C": 0.0, "O": -3.99}, "in_equilibrium_with": ["elemental C", "solid BaO from the Materials Project", "solid BaGa₄ from the Materials Project"]}, "unpaired_electrons": {"+4": 0, "+2": 0, "+1": null, "0": 0, "-1": 1, "-2": 0}}, "ground_state": {"method": "r²SCAN", "program": "our DFT code", "energy_above_hull_meV_per_atom": 0, "magnetic_order": "none"}, "notes_on_the_results": {"notes": ["Charges from +4 to −2 were calculated, in a supercell of 156 atoms whose images lie 12.9 Å apart. There, at one mean-value k-point, away from Γ, VASP relaxed 24 defect structures with PBEsol, and then, with r²SCAN, the best at each charge that the defect held. A relaxation stops, often at its first step in the second functional, once it is predicted to gain under 4 meV more in the first or 8 meV in the second, and that gain is counted. One that runs out of steps may have up to 50 meV left. The size correction (after Kumagai and Oba) uses a static permittivity taken as 22 to 23 by axis. In our DFT code's perturbation theory with r²SCAN a polar vibration is too near zero in frequency to fix the permittivity, and that vibration is taken as real and very soft. Of three sites it is on the one that is lowest at a charge of −2, by 0.60 and 1.00 eV in PBEsol. Its other charges were started only there, and on another site its levels may differ. Of the eleven sites that O has, only three were calculated.", "Aligned by the mean electrostatic potential, HSE06's valence-band top lies 0.75 eV below r²SCAN's, and its conduction-band bottom 0.23 eV above r²SCAN's, whose gap is 4.07 eV with the supercell's settings. Unless it is said below, a deep level stays put while those edges move, so its depth changes by that edge's shift.", "The formation energies and levels are from single points in our DFT code with r²SCAN, at the same k-point, on the structures that VASP relaxed: the perfect cell's and the defect's at charges of +4, +3, +2, +1, 0, −1 and −2. The elements' energies are our DFT code's too, as the chemical potentials are. The structures, the spins, the orbitals that decide which states count and the relaxation that follows a capture are VASP's. So are r²SCAN's own gap and band edges above, and the energy by which the perfect crystal traps a carrier, which therefore compares only roughly with the energies here.", "The level (+4/+2) takes more than one electron at once (negative U), and there the charge +3 lies 0.42 eV higher.", "At a charge of −2, it has 2 Ga at 1.89 Å, where O had 2 Ga at 1.91 Å. At a charge of −1, with one unpaired electron and 69% of the atoms' spin on one C, it has 2 Ga at 1.94 Å and 2 Ba at 2.86 Å, where O had 2 Ga at 1.91 Å and 2 Ba at 2.85 Å. At a charge of +1, with one unpaired electron and 57% of the atoms' spin on one C, it has 1 O at 1.37 Å and 2 Ga at 1.96 to 2.07 Å, where O had 2 Ga at 1.91 Å, and lies 0.6 Å off the site, and one O atom has moved 1.1 Å towards the defect's site. At a charge of +2, it has 1 O at 1.26 Å and 1 Ga at 2.01 Å, where O had 2 Ga at 1.91 Å (of which 1 Ga is now 2.12 Å away), and lies 0.6 Å off the site, and one O atom has moved 1.2 Å towards the defect's site. At a charge of +4, it has 2 O at 1.25 to 1.34 Å and 1 Ga at 2.01 Å, where O had 2 Ga at 1.91 Å (of which 1 Ga is now 2.78 Å away), and lies 1.0 Å off the site, and one O atom has moved 1.7 Å towards the defect's site.", "The closed shell at a charge of 0 came out unstable beside a stable open one, from whose structure it wasn't started. So a lower form or spin of it may have been missed, and its energy and levels aren't settled.", "These numbers aren't settled, and are only for information. With the Fermi level at the valence-band top, the formation energy came out at 4.06 eV at a charge of 0.", "O₂ is taken as no richer than at 1000 K and 1 bar, and all else is at 0 K. With the Fermi level near enough to the valence-band top, or less than 0.04 eV below the conduction-band bottom, its energy is below zero, so it would form until it had pushed the Fermi level back.", "Its structure at a charge of 0 isn't described here, and may differ by bonds that are broken or made. No charge more positive than +4 was calculated, though it may reach one, so a level may be missing, and the formation energy too high. Only the nearest neighbours are listed, so longer bonds may be left out. HSE06 often makes so wide a gap too narrow, by a few tenths of an eV or, in the widest, by over 2 eV, so levels may lie further from one edge or both than is given, and one just inside the true gap may be missed. The edges' error also passes into the formation energies of charged states, and of those with a shallow or localised carrier.", "With two or more holes, this defect may have a lower structure than the search found, since the atoms around it can then bond or move in more ways than were tried. So the values that this is likeliest to change aren't given, and the others are for the structures that were found."]}, "run_times": {"this_property": ["Our DFT code, r²SCAN single point, 6 runs: from 63 s (78 atoms, 12 k-points) to 3.4 min (156 atoms, 1 k-point) on 4 vCPUs (Intel Xeon), summing to 11 min.", "Our DFT code, r²SCAN single point, 3 runs (156 atoms, 1 k-point, spin-polarised, charged cell): 93 s to 3.2 min each on 16 vCPUs (Intel Xeon), summing to 7.6 min.", "Our DFT code, HSE06 single point with band energies (78 atoms, 4 k-points, bands at 1 k-point): 11 min on 32 vCPUs (AMD EPYC).", "Our DFT code, r²SCAN single point with band energies (78 atoms, 16 k-points, bands at 4 k-points): 1.9 min on 16 vCPUs (Intel Xeon).", "Our DFT code, r²SCAN DFPT Γ-point phonons, permittivity and Born charges with their ground state (78 atoms, 12 k-points, further k-points of its own for the field's response): 18 min on 16 vCPUs (AMD EPYC).", "pydefect, finite-size charge corrections, 31 runs: 2 to 5 s each on 4 vCPUs, summing to 91 s.", "Its runs, timed or not, include those on the perfect crystal, and any on an element, but not those behind its hull of competing phases."]}}